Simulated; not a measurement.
{"subject": "A step of wet etching: the Si–O bond of Si(OH)₃–OPO(OH)₂, attacked in water by HF with HCl, with 3 further water molecules", "context": "The cluster is a free molecule that stands for one site of phosphosilicate glass, with no lattice to hold it. The etchant is met in HF–HCl cleans. Clusters and etchants are crossed systematically, so this needn't be a workable etch, and one step's rate isn't a film's etch rate.", "cluster_smiles": "O=P(O)(O)[O:2][Si:1](O)(O)O", "etchant_smiles": "[FH:3].Cl", "numbered_atoms": "1 is the centre, 2 leaves it, and 3 or an atom like it attacks. Protons on N, O, S and halogens are free to move, so the names are of the starting forms.", "total_charge": 0, "method": {"search": "A learned potential (OrbMol-v2), with a correction for the solvent that we fitted to DFT, searched at random for the complexes, intermediates and saddles, with protons passing directly or by way of the other molecules. It kept only paths on which the named etchant breaks the named bond, though a water may bind the centre too, and which leave the cluster's other bonds whole. So an attack by another of the molecules, on another bond or on a capping group may be faster. Most of that search ran on a quicker network that we taught to copy the potential, which then refined the lowest. All structures are closed shells, so no path by way of radicals, or of the solid's own electrons and holes, was searched.", "structures_and_vibrations": "B3LYP-D4 in PySCF, in a C-PCM continuum of water with SMD's radii (but at least 2 Å for metals), then converged the lowest candidates, followed each saddle downhill to both its ends by relaxations in short steps, and gave the vibrations, by differences of its forces. Its basis is def2-SVP on H to F, and def2-TZVP on heavier atoms without the main groups' f functions, with diffuse functions on N, chalcogens and halogens. Every structure, vibration and energy here is from DFT or beyond. ", "energies": "Final energies are single points by PySCF, in the def2-TZVPD basis with density fitting, in SMD's continuum of water at 25 °C, with SMD18's radii for Br and I and at least 2 Å for each metal. Elements past Kr have def2's scalar-relativistic core potentials, and there is no other relativity, no spin–orbit coupling and no counterpoise correction. The second continuum is C-PCM, with 1.2 times the van der Waals radii (1.32 Å for H, and at least 2.4 Å for metals) and no surface tensions. The values in a vacuum are on the same structures. There most ions with two or more negative charges don't bind their last electrons, which only the basis holds in. CCSD(T) is a composite estimate of its basis limit in a vacuum, with ωB97M-V's solvation energy added: Hartree–Fock in quadruple zeta, MP2's correlation extrapolated from triple and quadruple zeta (both by PySCF), and Psi4's DLPNO-CCSD(T) less its local MP2 in triple zeta, with its normal cut-offs, but for a tight one on pairs and looser ones on triples. The bases are jun-cc-pV(n+d)Z for H, B to F and Al to Cl, cc-pwCVnZ for the d block, and aug-cc-pwCVnZ less its highest diffuse shell for the heavier p block, with core potentials from Cu on. The d block's outer cores and the heavier p block's d shells are correlated, and other cores are frozen. On 14 small reactions of ours, the local approximation was 0.014 eV (0.6% of their mean size) from canonical CCSD(T) on average, and at most 0.04 eV (3%), and bound every complex a little too weakly.", "charges_and_bond_orders": "Charges, Wiberg's bond orders (both in intrinsic atomic orbitals) and frontier levels are ωB97M-V's in SMD. Atoms are numbered by their lines in that point's own structure, and angles are in degrees.", "free_energies": "A free energy adds to each method's energy the zero-point and thermal terms of a rigid rotor and harmonic oscillator, with Grimme's free-rotor entropy for soft modes, at 1 mol/L. Each state is the lowest arrangement that was found for it, with no symmetry number or entropy of conformers, so values are for one bond. Changes of conformer and of hydrogen bonds, the moves of protons away from an intermediate's centre or within the reactants' and products' complexes, and a metal's uptake of water are all taken to be fast.", "barriers_and_rates": "The barrier is the largest rise in free energy along the path, from the separate reactants, their complex, or any intermediate that is reached before that rise's top. B3LYP-D4, with estimated thermal terms, judges which minima off the path are so reached. But where such a minimum seemed deep enough to raise the barrier, and its way in lay within about 30 kJ/mol of that top, ωB97M-V at 25 °C settles it for all methods. Every method's barrier is along the path that is lowest by ωB97M-V, which needn't be its own lowest. Rates are Eyring's, with no tunnelling or recrossing. The continuum is that of pure water at 25 °C at every temperature, which is a rough stand-in for a hot or concentrated bath, and its own entropy is counted in the energy. Bringing molecules together costs a gas's entropy here, so a barrier from the separate reactants probably grows too fast with temperature, by roughly 15 kJ/mol in 100 K, and these rates give no reliable activation energy."}, "known_errors": "These calculations missed their check against measurements, in every method. On 31 measured rates of molecules in water, ωB97M-V's barriers are 13 kJ/mol (17%) off on average, which is over a hundredfold in rate. It orders 49 of 53 clearly different pairs of molecules' rates rightly, but its differences are about as far off as the measured ones are large. Against 19 etch rates of Si, Ge and their compounds, each taken as one site's barrier, it's 27 kJ/mol (30%) off, and orders only 16 of 21 clear pairs rightly, so it doesn't predict selectivities. Its 22 activation energies are 30 kJ/mol (51%) too low on average. No molecule tested an oxidation, fluoride's attack on Si, or any bond of Si or Ge but Si–O, and nothing tested HfO₂, ZrO₂, a low-k film or any III–V compound but AlN. For Si–O bonds, ωB97M-V's barriers are 13 kJ/mol (19%) too high on average for four methylsiloxanes with H₃O⁺ and OH⁻, but 30 (30%) too low against six etch rates of silica. In our own tests, three new searches in place of the one, with an earlier and less thorough way of following them up, moved 102 barriers by 4 kJ/mol (6%) on average, 13 of them by over 10, and by at most 26. Converging and vibrating the structures again in a triple-zeta basis on every atom moved 21 smaller cases' barriers by 1.2 kJ/mol (1.4%) on average, and by at most 4. The forces leave out the grid's response. Adding it, on a finer grid, moved 34 structures' free energies by 0.3 kJ/mol on average (0.4% of a typical barrier), and by at most 3.", "separate_reactants": {"about": "The zero of every level is the cluster alone at 1 mol/L, and the etchant together with its waters at 1 mol/L, each in the continuum. That leaves out the coming together of Cl⁻, H₃O⁺ and HF from a dilute bath, whose free energy is +45 kJ/mol by ωB97M-V at 1 mol/L, from three waters round each.", "cluster": {"centre": "Si6", "centre's_charge": 1.98, "centre's_neighbours": [{"atoms": "Si6–O5", "group": "O(P), which leaves", "length_ang": 1.662, "bond_order": 0.63, "charge": -0.98, "hydrogen_bonds_accepted": 0}, {"atoms": "Si6–O7", "group": "OH", "length_ang": 1.619, "bond_order": 0.78, "charge": -0.9, "hydrogen_bonds_accepted": 0, "angle_from_the_leaving_atom": 111}, {"atoms": "Si6–O8", "group": "OH", "length_ang": 1.632, "bond_order": 0.75, "charge": -0.9, "hydrogen_bonds_accepted": 1, "angle_from_the_leaving_atom": 101}, {"atoms": "Si6–O9", "group": "OH", "length_ang": 1.617, "bond_order": 0.79, "charge": -0.9, "hydrogen_bonds_accepted": 0, "angle_from_the_leaving_atom": 110}], "highest_filled_eV": -11.441, "lowest_empty_eV": 0.511}, "etchant_with_its_waters": {"molecules": "Cl⁻ + HF + H₃O⁺ + 2 H₂O", "highest_filled_eV": -9.801, "imaginary_modes_counted_as_real_per_cm": ["38i"]}}, "mechanism": "associative: the centre takes a new group, and the bond breaks afterwards", "lowest_path_found": [{"point": "the reactants' complex", "molecules": "SiH₅PO₇ + HF + Cl⁻ + H₃O⁺ + 2 H₂O", "free_energy_at_25_C_kJ_per_mol": {"ωB97M-V": -11.6, "PBE0-D3(BJ)": -20.5, "r²SCAN-D4": -19.8, "LC-ωPBE-D3(BJ)": -14.0, "ωB97M-V in C-PCM": -11.5}, "energy_without_thermal_terms_by_ωB97M-V_kJ_per_mol": -78.0, "centre": "Si6", "centre's_charge": 1.96, "centre's_neighbours": [{"atoms": "Si6–O5", "group": "O(P), which leaves", "length_ang": 1.648, "bond_order": 0.65, "charge": -0.97, "hydrogen_bonds_accepted": 0}, {"atoms": "Si6–O7", "group": "OH", "length_ang": 1.627, "bond_order": 0.76, "charge": -0.89, "hydrogen_bonds_accepted": 1, "angle_from_the_leaving_atom": 110}, {"atoms": "Si6–O8", "group": "OH", "length_ang": 1.617, "bond_order": 0.8, "charge": -0.9, "hydrogen_bonds_accepted": 0, "angle_from_the_leaving_atom": 112}, {"atoms": "Si6–O9", "group": "OH", "length_ang": 1.633, "bond_order": 0.75, "charge": -0.88, "hydrogen_bonds_accepted": 1, "angle_from_the_leaving_atom": 101}]}, {"point": "saddle 1", "what": "Between the two ends of its descents, Si6–F10 forms and H27 moves from F10 to O14.", "unstable_mode_per_cm": "162i", "that_mode_mostly_changes": ["Si6–F10"], "free_energy_at_25_C_kJ_per_mol": {"ωB97M-V": 28.2, "PBE0-D3(BJ)": 26.4, "r²SCAN-D4": 19.3, "LC-ωPBE-D3(BJ)": 30.7, "ωB97M-V in C-PCM": 38.6}, "energy_without_thermal_terms_by_ωB97M-V_kJ_per_mol": -51.7, "centre": "Si6", "centre's_charge": 1.93, "centre's_neighbours": [{"atoms": "Si6–O5", "group": "O(P), which leaves", "length_ang": 1.666, "bond_order": 0.62, "charge": -0.97, "hydrogen_bonds_accepted": 0}, {"atoms": "Si6–O7", "group": "OH", "length_ang": 1.638, "bond_order": 0.77, "charge": -0.9, "hydrogen_bonds_accepted": 0, "angle_from_the_leaving_atom": 115}, {"atoms": "Si6–O8", "group": "OH", "length_ang": 1.638, "bond_order": 0.76, "charge": -0.9, "hydrogen_bonds_accepted": 0, "angle_from_the_leaving_atom": 117}, {"atoms": "Si6–O9", "group": "OH", "length_ang": 1.696, "bond_order": 0.61, "charge": -0.85, "hydrogen_bonds_accepted": 1, "angle_from_the_leaving_atom": 96}, {"atoms": "Si6–F10", "group": "F", "length_ang": 2.139, "bond_order": 0.24, "charge": -0.59, "hydrogen_bonds_accepted": 2, "angle_from_the_leaving_atom": 83}], "other_changing_bonds": [{"atoms": "F10–H27", "length_ang": 1.344, "bond_order": 0.25}, {"atoms": "O14–H27", "length_ang": 1.067, "bond_order": 0.57}]}, {"point": "intermediate 1", "what": "an adduct", "molecules": "SiH₆PO₇F + Cl⁻ + H₃O⁺ + 2 H₂O", "free_energy_at_25_C_kJ_per_mol": {"ωB97M-V": -23.7, "PBE0-D3(BJ)": -23.3, "r²SCAN-D4": -28.6, "LC-ωPBE-D3(BJ)": -21.4, "ωB97M-V in C-PCM": -29.6}, "energy_without_thermal_terms_by_ωB97M-V_kJ_per_mol": -102.1, "centre": "Si6", "centre's_charge": 1.94, "centre's_neighbours": [{"atoms": "Si6–O5", "group": "O(P), which leaves", "length_ang": 1.812, "bond_order": 0.46, "charge": -0.97, "hydrogen_bonds_accepted": 0}, {"atoms": "Si6–O7", "group": "OH", "length_ang": 1.679, "bond_order": 0.66, "charge": -0.85, "hydrogen_bonds_accepted": 1, "angle_from_the_leaving_atom": 86}, {"atoms": "Si6–O8", "group": "OH", "length_ang": 1.672, "bond_order": 0.69, "charge": -0.87, "hydrogen_bonds_accepted": 1, "angle_from_the_leaving_atom": 88}, {"atoms": "Si6–O9", "group": "OH", "length_ang": 1.678, "bond_order": 0.68, "charge": -0.87, "hydrogen_bonds_accepted": 1, "angle_from_the_leaving_atom": 89}, {"atoms": "Si6–F10", "group": "F", "length_ang": 1.699, "bond_order": 0.52, "charge": -0.64, "hydrogen_bonds_accepted": 0, "angle_from_the_leaving_atom": 178}]}, {"point": "saddle 2", "what": "Between the two ends of its descents, Si6–O5 breaks.", "unstable_mode_per_cm": "150i", "that_mode_mostly_changes": ["O5–Si6"], "free_energy_at_25_C_kJ_per_mol": {"ωB97M-V": -8.7, "PBE0-D3(BJ)": -5.6, "r²SCAN-D4": -10.1, "LC-ωPBE-D3(BJ)": -0.9, "ωB97M-V in C-PCM": -12.0}, "energy_without_thermal_terms_by_ωB97M-V_kJ_per_mol": -87.1, "centre": "Si6", "centre's_charge": 1.97, "centre's_neighbours": [{"atoms": "Si6–O5", "group": "O(P), which leaves", "length_ang": 2.269, "bond_order": 0.21, "charge": -0.99, "hydrogen_bonds_accepted": 1}, {"atoms": "Si6–O7", "group": "OH", "length_ang": 1.633, "bond_order": 0.77, "charge": -0.91, "hydrogen_bonds_accepted": 0, "angle_from_the_leaving_atom": 82}, {"atoms": "Si6–O8", "group": "OH", "length_ang": 1.653, "bond_order": 0.71, "charge": -0.88, "hydrogen_bonds_accepted": 1, "angle_from_the_leaving_atom": 82}, {"atoms": "Si6–O9", "group": "OH", "length_ang": 1.653, "bond_order": 0.71, "charge": -0.87, "hydrogen_bonds_accepted": 1, "angle_from_the_leaving_atom": 81}, {"atoms": "Si6–F10", "group": "F", "length_ang": 1.642, "bond_order": 0.57, "charge": -0.61, "hydrogen_bonds_accepted": 0, "angle_from_the_leaving_atom": 179}]}, {"point": "the products' complex", "molecules": "H₃PO₄ + SiH₃O₃F + Cl⁻ + H₃O⁺ + 2 H₂O", "free_energy_at_25_C_kJ_per_mol": {"ωB97M-V": -30.6, "PBE0-D3(BJ)": -35.6, "r²SCAN-D4": -37.7, "LC-ωPBE-D3(BJ)": -24.4, "ωB97M-V in C-PCM": -23.5}, "energy_without_thermal_terms_by_ωB97M-V_kJ_per_mol": -107.0, "centre": "Si6", "centre's_charge": 2.01, "centre's_neighbours": [{"atoms": "Si6–O5", "group": "OH(P), which leaves", "length_ang": 3.473, "bond_order": 0, "charge": -0.88, "hydrogen_bonds_accepted": 1}, {"atoms": "Si6–O7", "group": "OH", "length_ang": 1.623, "bond_order": 0.77, "charge": -0.92, "hydrogen_bonds_accepted": 0}, {"atoms": "Si6–O8", "group": "OH", "length_ang": 1.637, "bond_order": 0.73, "charge": -0.89, "hydrogen_bonds_accepted": 1}, {"atoms": "Si6–O9", "group": "OH", "length_ang": 1.62, "bond_order": 0.78, "charge": -0.93, "hydrogen_bonds_accepted": 0}, {"atoms": "Si6–F10", "group": "F", "length_ang": 1.601, "bond_order": 0.63, "charge": -0.58, "hydrogen_bonds_accepted": 0}]}], "barrier": {"at_25_C_kJ_per_mol": {"ωB97M-V": 39.8, "PBE0-D3(BJ)": 46.9, "r²SCAN-D4": 39.1, "LC-ωPBE-D3(BJ)": 44.7, "ωB97M-V in C-PCM": 50.1}, "range_over_the_methods_kJ_per_mol": 11.0, "that_range_as_percent_of_ωB97M-V's_barrier": 28, "by_ωB97M-V_it_runs": "from the reactants' complex to saddle 1", "its_parts_by_ωB97M-V_kJ_per_mol": {"energy_in_a_vacuum": 43.6, "the_continuum": -17.2, "zero_point_energy": 8.1, "thermal_enthalpy": -4.2, "minus_T_times_entropy": 9.6}, "the_same_rise_by_the_structures'_B3LYP-D4_kJ_per_mol": 51.1}, "rates": [{"celsius": 25, "barrier_by_ωB97M-V_kJ_per_mol": 39.8, "log10_of_the_rate_per_second_with_1_mol_per_L_of_etchant_with_its_parts_together": {"ωB97M-V": 5.8, "PBE0-D3(BJ)": 4.6, "r²SCAN-D4": 5.9, "LC-ωPBE-D3(BJ)": 5.0, "ωB97M-V in C-PCM": 4.0}}, {"celsius": 80, "barrier_by_ωB97M-V_kJ_per_mol": 41.1, "log10_of_the_rate_per_second_with_1_mol_per_L_of_etchant_with_its_parts_together": {"ωB97M-V": 6.8, "PBE0-D3(BJ)": 5.7, "r²SCAN-D4": 6.9, "LC-ωPBE-D3(BJ)": 6.1, "ωB97M-V in C-PCM": 5.3}}], "another_path": {"mechanism": "associative: the centre takes a new group, and the bond breaks afterwards", "points": ["the reactants' complex", {"point": "saddle 3", "what": "Between the two ends of its descents, Si6–F10 forms, H15 moves from O12 to O8 and H16 moves from F10 to O13.", "unstable_mode_per_cm": "203i", "that_mode_mostly_changes": ["Si6–F10", "F10–H16"], "free_energy_at_25_C_kJ_per_mol": {"ωB97M-V": 34.3, "PBE0-D3(BJ)": 31.7, "r²SCAN-D4": 26.0, "LC-ωPBE-D3(BJ)": 36.8, "ωB97M-V in C-PCM": 40.7}, "energy_without_thermal_terms_by_ωB97M-V_kJ_per_mol": -42.4, "centre": "Si6", "centre's_charge": 1.94, "centre's_neighbours": [{"atoms": "Si6–O5", "group": "O(P), which leaves", "length_ang": 1.661, "bond_order": 0.63, "charge": -0.97, "hydrogen_bonds_accepted": 0}, {"atoms": "Si6–O7", "group": "OH", "length_ang": 1.647, "bond_order": 0.74, "charge": -0.88, "hydrogen_bonds_accepted": 1, "angle_from_the_leaving_atom": 116}, {"atoms": "Si6–O8", "group": "OH", "length_ang": 1.686, "bond_order": 0.63, "charge": -0.86, "hydrogen_bonds_accepted": 1, "angle_from_the_leaving_atom": 97}, {"atoms": "Si6–O9", "group": "OH", "length_ang": 1.632, "bond_order": 0.78, "charge": -0.9, "hydrogen_bonds_accepted": 0, "angle_from_the_leaving_atom": 115}, {"atoms": "Si6–F10", "group": "F", "length_ang": 2.202, "bond_order": 0.21, "charge": -0.61, "hydrogen_bonds_accepted": 1, "angle_from_the_leaving_atom": 84}], "other_changing_bonds": [{"atoms": "O8–H15", "length_ang": 1.493, "bond_order": 0.19}, {"atoms": "F10–H16", "length_ang": 1.26, "bond_order": 0.3}, {"atoms": "O12–H15", "length_ang": 1.037, "bond_order": 0.63}, {"atoms": "O13–H16", "length_ang": 1.11, "bond_order": 0.52}]}, {"point": "intermediate 2", "what": "an adduct", "molecules": "SiH₇PO₇F⁺ + Cl⁻ + 3 H₂O", "free_energy_at_25_C_kJ_per_mol": {"ωB97M-V": -18.5, "PBE0-D3(BJ)": -19.3, "r²SCAN-D4": -23.8, "LC-ωPBE-D3(BJ)": -18.0, "ωB97M-V in C-PCM": -27.3}, "energy_without_thermal_terms_by_ωB97M-V_kJ_per_mol": -87.1, "centre": "Si6", "centre's_charge": 1.96, "centre's_neighbours": [{"atoms": "Si6–O5", "group": "O(P), which leaves", "length_ang": 1.754, "bond_order": 0.5, "charge": -0.97, "hydrogen_bonds_accepted": 0}, {"atoms": "Si6–O7", "group": "OH₂", "length_ang": 1.733, "bond_order": 0.55, "charge": -0.71, "hydrogen_bonds_accepted": 0, "angle_from_the_leaving_atom": 86}, {"atoms": "Si6–O8", "group": "OH", "length_ang": 1.664, "bond_order": 0.71, "charge": -0.87, "hydrogen_bonds_accepted": 1, "angle_from_the_leaving_atom": 90}, {"atoms": "Si6–O9", "group": "OH", "length_ang": 1.665, "bond_order": 0.71, "charge": -0.87, "hydrogen_bonds_accepted": 1, "angle_from_the_leaving_atom": 90}, {"atoms": "Si6–F10", "group": "F", "length_ang": 1.689, "bond_order": 0.52, "charge": -0.64, "hydrogen_bonds_accepted": 0, "angle_from_the_leaving_atom": 174}]}, {"point": "saddle 4", "what": "Between the two ends of its descents, H21 moves from O7 to O13.", "unstable_mode_per_cm": "393i", "that_mode_mostly_changes": ["O13–H21", "O7–H21"], "free_energy_at_25_C_kJ_per_mol": {"ωB97M-V": -19.2, "PBE0-D3(BJ)": -20.2, "r²SCAN-D4": -26.0, "LC-ωPBE-D3(BJ)": -18.1, "ωB97M-V in C-PCM": -21.2}, "energy_without_thermal_terms_by_ωB97M-V_kJ_per_mol": -86.1, "note": "By ωB97M-V, with the thermal terms, it lies under a neighbouring minimum, and so is no barrier from that side.", "centre": "Si6", "centre's_charge": 1.94, "centre's_neighbours": [{"atoms": "Si6–O5", "group": "O(P), which leaves", "length_ang": 1.786, "bond_order": 0.47, "charge": -0.97, "hydrogen_bonds_accepted": 0}, {"atoms": "Si6–O7", "group": "OH₂", "length_ang": 1.721, "bond_order": 0.57, "charge": -0.76, "hydrogen_bonds_accepted": 0, "angle_from_the_leaving_atom": 85}, {"atoms": "Si6–O8", "group": "OH", "length_ang": 1.67, "bond_order": 0.7, "charge": -0.88, "hydrogen_bonds_accepted": 1, "angle_from_the_leaving_atom": 89}, {"atoms": "Si6–O9", "group": "OH", "length_ang": 1.655, "bond_order": 0.74, "charge": -0.91, "hydrogen_bonds_accepted": 0, "angle_from_the_leaving_atom": 91}, {"atoms": "Si6–F10", "group": "F", "length_ang": 1.7, "bond_order": 0.52, "charge": -0.64, "hydrogen_bonds_accepted": 0, "angle_from_the_leaving_atom": 173}], "other_changing_bonds": [{"atoms": "O7–H21", "length_ang": 1.194, "bond_order": 0.42}, {"atoms": "O13–H21", "length_ang": 1.216, "bond_order": 0.41}]}, "intermediate 1", "saddle 2", "the products' complex"], "barrier_at_25_C_kJ_per_mol": {"ωB97M-V": 45.9, "PBE0-D3(BJ)": 52.1, "r²SCAN-D4": 45.8, "LC-ωPBE-D3(BJ)": 50.7, "ωB97M-V in C-PCM": 52.3}}, "net_reaction": {"about": "That bond's reaction with the neutral reagent, between separate molecules in the continuum with no explicit water, each at 1 mol/L but for water, which is pure. Against eight measured equilibria, ωB97M-V's net reactions are 28 kJ/mol (109%) too favourable for the four in which HF replaces a borate's OH, and 6 (47%) off on average for the rest. Against the NBS tables (Wagman et al., J. Phys. Chem. Ref. Data 11, Suppl. 2, 1982), ωB97M-V in SMD hydrates a lone HF 14 kJ/mol (43%) too weakly, and a water 4 kJ/mol (16%) too strongly, which by itself makes the side with HF too high.", "smiles": "F + O=P(O)(O)O[Si](O)(O)O >> O=P(O)(O)O + O[Si](O)(O)F", "free_energy_at_25_C_kJ_per_mol": {"ωB97M-V": -41.6, "PBE0-D3(BJ)": -39.8, "r²SCAN-D4": -44.6, "LC-ωPBE-D3(BJ)": -38.6, "CCSD(T)": -40.9, "ωB97M-V in C-PCM": -37.4}, "energy_without_thermal_terms_by_ωB97M-V_kJ_per_mol": -28.7}, "starts_in_the_search": 10177, "series": ["Si(OH)₃ bound to a glass's dopant through O, in which what changes is the group that leaves", "Si(OH)₃–OPO(OH)₂ with each etchant"], "structures_ang": {"the separate cluster": ["O -0.582 2.115 -0.240", "P 0.172 1.199 -1.285", "O 1.062 1.993 -2.139", "O -0.923 0.339 -2.044", "O 0.894 0.078 -0.455", "Si 0.481 -0.945 0.788", "O 0.092 -2.417 0.239", "O -0.746 -0.121 1.479", "O 1.769 -1.212 1.728", "H -0.997 1.615 0.496", "H -1.496 0.835 -2.657", "H -0.673 -2.530 -0.346", "H -1.244 -0.471 2.234", "H 2.190 -0.479 2.203"], "the reactants' complex": ["O -2.142 -0.388 -2.041", "P -1.207 0.514 -1.183", "O 0.142 0.776 -1.933", "O -1.880 1.802 -0.874", "O -0.863 -0.341 0.087", "Si 0.099 -0.552 1.408", "O 1.579 0.065 1.131", "O -0.442 0.266 2.694", "O 0.065 -2.177 1.557", "F -1.507 -2.847 -2.277", "Cl 2.445 -1.104 -1.581", "O -0.799 3.428 0.746", "O 0.391 -3.360 -0.960", "O 1.616 2.827 0.896", "H -1.260 2.773 0.090", "H -0.640 -3.085 -1.667", "H 2.048 -0.288 0.331", "H -1.300 0.054 3.094", "H 0.527 -2.609 2.294", "H -1.196 3.294 1.626", "H -1.878 -1.357 -2.151", "H 0.232 3.171 0.807", "H 0.875 0.085 -1.889", "H 1.114 -2.738 -1.232", "H 0.208 -3.120 -0.022", "H 2.076 3.063 0.074", "H 1.696 1.847 0.974"], "saddle 1": ["O -0.833 0.152 -2.450", "P 0.398 0.545 -1.564", "O 0.957 1.836 -2.061", "O 1.465 -0.585 -1.604", "O -0.146 0.651 -0.102", "Si 0.278 0.593 1.508", "O -0.960 0.790 2.562", "O 1.649 -0.216 1.896", "O 0.897 2.170 1.588", "F -0.514 -1.389 1.377", "Cl -2.025 -2.647 -2.398", "O 1.544 3.589 -0.387", "O 0.663 -2.793 -0.640", "O -2.668 -1.666 0.331", "H 1.317 3.063 0.484", "H 0.282 -2.447 0.197", "H -1.466 -0.007 2.778", "H 1.572 -1.180 1.954", "H 1.214 2.481 2.448", "H 1.335 2.900 -1.153", "H -1.188 -0.785 -2.397", "H -3.109 -0.799 0.259", "H 2.502 3.766 -0.390", "H -0.123 -2.979 -1.197", "H 1.182 -1.514 -1.231", "H -2.502 -2.002 -0.616", "H -1.722 -1.527 0.804"], "intermediate 1": ["O 2.257 -0.247 -0.981", "P 1.511 0.590 0.096", "O 2.287 0.313 1.393", "O 1.596 2.100 -0.307", "O 0.048 0.199 0.210", "Si -1.584 0.950 0.448", "O -2.149 -0.180 -0.658", "O -1.475 0.550 2.068", "O -0.947 2.405 -0.094", "F -3.135 1.619 0.637", "Cl 1.135 0.163 -3.670", "O 0.910 -2.935 -0.813", "O -0.781 -1.644 -2.233", "O 0.842 0.249 3.416", "H 1.706 0.277 2.289", "H 0.668 2.499 -0.294", "H -1.332 -1.056 -1.593", "H -2.246 0.806 2.597", "H -1.542 3.169 -0.094", "H -0.061 0.325 3.005", "H -0.136 -2.213 -1.665", "H 1.250 -3.744 -1.229", "H 1.937 -0.095 -1.940", "H -3.096 -0.133 -0.857", "H -0.195 -1.028 -2.780", "H 0.867 -0.622 3.843", "H 1.664 -2.317 -0.792"], "saddle 2": ["O -2.993 0.115 0.614", "P -1.647 0.678 0.035", "O -1.602 0.334 -1.489", "O -1.827 2.216 0.179", "O -0.461 0.120 0.772", "Si -0.090 -1.999 1.493", "O 0.314 -1.211 2.865", "O -1.693 -2.155 1.123", "O 0.961 -1.960 0.217", "F 0.213 -3.521 2.030", "Cl -0.335 3.858 -1.774", "O 1.875 1.527 0.902", "O 0.765 -0.541 -2.075", "O 1.825 1.794 -1.598", "H 2.576 0.937 1.222", "H 0.953 -1.078 -2.861", "H 0.188 -0.250 2.857", "H -2.088 -3.028 1.281", "H 0.909 -1.117 -1.278", "H 1.037 1.006 0.965", "H -2.838 -0.824 0.899", "H -0.714 -0.031 -1.818", "H 1.502 -2.759 0.110", "H 1.453 0.898 -1.891", "H -1.319 2.797 -0.488", "H 1.098 2.489 -1.735", "H 1.937 1.707 -0.558"], "the products' complex": ["O -2.013 -0.542 -0.183", "P -1.019 -1.649 -0.370", "O -1.655 -2.922 -1.050", "O -0.417 -2.174 0.977", "O 0.140 -1.266 -1.326", "Si -0.318 2.153 -1.732", "O 0.729 1.243 -2.575", "O 0.115 2.315 -0.162", "O -1.864 1.674 -1.805", "F -0.276 3.592 -2.433", "Cl 2.723 1.219 0.956", "O 0.527 -0.269 2.541", "O 2.511 -1.448 -0.616", "O -1.412 1.179 1.655", "H -2.506 -3.215 -0.679", "H -0.032 -1.482 1.601", "H 0.672 0.286 -2.385", "H 1.020 2.020 0.143", "H -2.080 0.853 -1.301", "H 1.141 -1.406 -0.999", "H -1.803 0.484 1.021", "H 1.321 0.174 2.139", "H 0.739 -0.446 3.472", "H 2.672 -2.182 -0.001", "H 2.663 -0.622 -0.088", "H -0.698 0.661 2.169", "H -0.878 1.771 1.033"], "saddle 3": ["O -1.146 0.015 -2.575", "P -0.089 0.429 -1.514", "O 0.371 1.827 -1.759", "O 1.065 -0.628 -1.605", "O -0.766 0.260 -0.115", "Si -0.561 0.177 1.532", "O 0.909 -0.357 2.048", "O -0.348 1.827 1.801", "O -1.930 -0.059 2.389", "F -0.828 -1.987 1.217", "Cl -2.455 -2.656 -2.624", "O -0.005 3.555 -0.005", "O -0.111 -3.023 -0.790", "O 2.940 -0.240 0.068", "H -0.177 2.918 0.796", "H -0.452 -2.560 0.159", "H 0.972 -1.323 2.120", "H -0.167 2.118 2.707", "H -2.251 -0.974 2.392", "H -0.821 4.061 -0.170", "H -1.576 -0.906 -2.544", "H 1.875 -0.458 -0.977", "H 0.146 2.898 -0.811", "H -0.905 -3.005 -1.417", "H 0.521 -2.368 -1.170", "H 3.383 0.616 -0.042", "H 2.406 -0.157 0.888"], "intermediate 2": ["O 2.195 -2.007 -0.585", "P 2.073 -0.642 0.159", "O 2.592 -0.854 1.595", "O 2.996 0.373 -0.545", "O 0.630 -0.189 0.124", "Si -0.952 0.503 0.431", "O -1.438 -0.222 -1.065", "O -1.086 -0.388 1.830", "O -0.293 2.032 0.417", "F -2.528 1.097 0.559", "Cl 0.198 -2.010 -2.773", "O 2.162 2.732 -0.461", "O -3.754 -0.108 -2.051", "O 0.843 -1.728 3.159", "H 1.906 -1.274 2.274", "H 2.690 1.383 -0.529", "H -4.006 0.797 -2.300", "H -1.925 -0.279 2.303", "H -0.931 2.753 0.527", "H 0.057 -1.303 2.727", "H -0.840 -0.818 -1.635", "H 1.229 2.571 -0.163", "H 1.574 -2.087 -1.385", "H -2.399 -0.151 -1.461", "H -3.789 -0.617 -2.878", "H 0.705 -2.685 3.075", "H 2.092 3.119 -1.349"], "saddle 4": ["O 2.129 -1.526 0.230", "P 1.444 -0.226 0.751", "O 1.626 -0.193 2.282", "O 2.191 1.028 0.248", "O -0.012 -0.267 0.310", "Si -1.577 0.549 0.580", "O -1.827 0.318 -1.107", "O -2.005 -0.678 1.629", "O -0.796 1.905 1.120", "F -3.118 1.262 0.660", "Cl 1.246 -2.723 -2.323", "O 1.903 1.677 -2.173", "O -0.168 -0.143 -2.792", "O -0.177 -1.451 3.513", "H 0.927 -0.730 2.846", "H 2.097 1.283 -0.759", "H 0.271 -1.047 -2.661", "H -2.907 -0.607 1.976", "H -1.378 2.638 1.369", "H -0.394 -1.048 4.369", "H -1.010 0.066 -1.941", "H 1.197 1.087 -2.518", "H 1.814 -1.916 -0.657", "H -2.661 0.642 -1.484", "H -0.572 -0.144 -3.677", "H -0.934 -1.230 2.913", "H 2.691 1.477 -2.704"]}, "run_times": ["search by a learned potential (OrbMol-v2) plus a model of solvation (27 atoms): 943 s on 32 vCPUs (AMD EPYC).", "convergence of saddles, with the descents to their ends, by B3LYP-D4 in C-PCM water, in PySCF, 4 runs (27 atoms): 450 to 1,393 s each on 16 vCPUs (AMD EPYC, Intel Xeon).", "relaxation of the lowest candidates by B3LYP-D4 in C-PCM water, in PySCF, 4 runs (27 atoms): 434 to 998 s each on 16 vCPUs (AMD EPYC, Intel Xeon).", "vibrations by B3LYP-D4 in C-PCM water, in PySCF, 8 runs (27 atoms): 659 to 1,259 s each on 32 vCPUs (AMD EPYC, Intel Xeon).", "search by a learned potential (OrbMol-v2) plus a model of solvation, 2 runs (13 to 14 atoms): 189 to 255 s each on 16 vCPUs (AMD EPYC, Intel Xeon).", "relaxation of the lowest candidates by B3LYP-D4 in C-PCM water, in PySCF (14 atoms): 173 s on 8 vCPUs (Intel Xeon).", "vibrations by B3LYP-D4 in C-PCM water, in PySCF (14 atoms): 196 s on 16 vCPUs (AMD EPYC).", "relaxation of the lowest candidates by B3LYP-D4 in C-PCM water, in PySCF, 4 runs (2 to 13 atoms): 12 to 258 s each on 4 vCPUs (AMD EPYC).", "vibrations by B3LYP-D4 in C-PCM water, in PySCF, 4 runs (2 to 13 atoms): 7 to 166 s each on 4 vCPUs (AMD EPYC).", "search by a learned potential (OrbMol-v2) plus a model of solvation, 3 runs (2 to 8 atoms): 11 to 161 s each on 4 vCPUs (AMD EPYC).", "def2-TZVPD single points in PySCF, in four functionals in SMD water, and in ωB97M-V also in C-PCM and a vacuum, 8 runs (27 atoms): 693 to 970 s each on 8 vCPUs (AMD EPYC, Intel Xeon).", "def2-TZVPD single points in PySCF, in four functionals in SMD water, and in ωB97M-V also in C-PCM and a vacuum, 5 runs (2 to 14 atoms): 11 to 249 s each on 4 vCPUs (AMD EPYC)."]}